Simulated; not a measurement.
{"property": "core-level binding energies and their shifts (XPS)", "surface": "amorphous SiO₂ with 4.1 Si–CH₃ per nm²", "species": "O3 (ozone), after a reaction on the surface. It is split into CH3O (with CH3 from the slab, with no bond to the surface) and O2 (bonded to the surface's C and Si). Within the adsorbate 1 O–O bond opened. Within the slab 1 Si–C and 1 C–H bonds opened.", "structure_from": "r²SCAN+rVV10 in our DFT code relaxed it, after a search with a learned potential. That search was for the whole adsorbate and met this product on the way, so other products may lie lower, and the barrier to it wasn't calculated. In that functional it lies at -5.34 eV from the clean slab and the free adsorbate.", "series": ["Core levels of the products of the adsorption of oxidants on amorphous SiO₂ with 4.1 Si–CH₃ per nm², changing the oxidant", "Core levels of the products of the adsorption of O3 on the metals, nitrides and oxides that meet in selective deposition, changing the surface", "Core levels of the products of the adsorption of O3 on amorphous SiO₂, changing how the surface is ended"], "slab": "The slab was cut from a glass that the learned potential PET-MAD-S 1.6 quenched from the melt, and that r²SCAN+rVV10 relaxed to zero stress. Its lower part is held, and the cut bonds there are capped with H or OH. That potential chose which silanols to condense, and annealed the top, and r²SCAN+rVV10 then chose among several forms. CH₃ took the place of every silanol's OH, and one Si bears two. Here its cell has 57 O, 29 Si, 24 H and 6 C in all, on 1.45 nm², which makes 0.69 of the added species per nm². This is one patch of 1.5 nm² of one glass, whose sites differ from each other and from other patches'. It has strained small rings, and hollows about 5 Å deep. Its CH₃ are crowded, so taking one off can also release strain.", "definition": "A binding energy is the energy that takes one electron out of that atom's core shell, with the other electrons relaxed and the nuclei held, as in the main line of an X-ray photoelectron spectrum (XPS). It counts from the clean face's vacuum level, with the substrate's own lines held where they are on the clean face, as spectra are aligned in practice. A measured spectrum counts from the sample's Fermi level, and so lies several eV lower, so it's the distances between the lines here, the substrate's included, that compare with one. A shift is this line less the other, so that a positive one is a higher binding energy. Its initial-state part is the change in the depth of the shell's Kohn–Sham level without a hole, and its final-state part is the rest, which is negative where the hole is better screened. Satellites, multiplets and vibrations are left out.", "method": "Plane-wave PAW DFT in VASP 6.6.1, in r²SCAN, HSE06 and PBEsol, all on that one structure, with a cutoff of 450 eV, real-space projectors, Gaussian smearing of 0.05 eV, the Γ point, and the Coulomb kernel cut off across the vacuum. The PAW files are O, Si_GW, H and C. Each energy is the difference of two self-consistent total energies, with and without the hole (ΔSCF). The hole is spherical and has no spin, and the rest of the core is frozen. The runs have no spin. The electron leaves the slab. Our own classical correction turns the thin slab, with a hole in every cell, into a thick solid with one hole. It treats the hole as a charge in a layered dielectric (after Komsa and Pasquarello, Phys. Rev. Lett. 110, 095505, 2013), whose permittivity is the slab's own answer to a field in r²SCAN. With a hole the bands' fillings are held, with few or no empty bands, so VASP's warnings of too few bands and of their order are expected. The energy is minimised until a step gains under 3 meV, or for at most 16 steps (twice, if those still gain over 30), in PBEsol from the ground state's orbitals, and then in each other functional from the last one's. That aims at the state which grows out of the ground state, though where the hole pulls an empty level down, electrons can drift into it. Charges are Bader's, from critic2, and count the hole's own. They're only a rough guide to a shift, since a hole makes its atom's basin swell, and the border between two atoms of one element moves easily. So a species' gain of Bader electrons overstates what the hole draws from the slab, most of all where its atom is bonded to the surface. A bond here is a distance within about 0.4 Å of the sum of two covalent radii.", "scale": "The calculation gives only differences, so each functional is made to match one measured line of each element, which no shift depends on: O 1s at 539.9 eV in H2O gas (as given by Ozaki et al., 2016); C 1s at 290.84 eV in CH4 gas (as given by Wang and Chong, 2025); Si 2p3/2 at 107.1 eV in SiH4 gas (our estimate from the 107.3 eV that Ozaki et al., 2016 give for Si 2p, which we take for the doublet's centre).", "known_errors": "Our lab check was on OH, water and small molecules on oxides, half of them on TiO₂. r²SCAN missed 14 measured shifts between two lines of one element in one sample by 0.30 eV on average, or 11% of their mean size (HSE06 by 0.31 eV and PBEsol by 0.29 eV), and by 1.1 at most, and had the right sign in 14 of the 14 of 0.2 eV or more. It missed 4 distances between lines of unlike elements by 0.34 eV on average, or 0.16% (HSE06 by 0.26 eV and PBEsol by 0.53 eV), and by 0.5 at most. That met our own marks. It had no case like this one, with such a species on this sort of substrate, so these values' errors may be larger. On the molecules by which we chose the PAW files, r²SCAN's shifts differed on average from those of all-electron PySCF, whose whole core relaxes, by 0.03 eV for O (2%; 8 molecules; 0.05 eV in the final-state part alone), 0.05 eV for C (1%; 10 molecules; 0.03 eV in the final-state part alone) and 0.18 eV for Si (7%; 6 molecules; 0.11 eV in the final-state part alone). In tests on a few insulators and semiconductors, a line moved by 0.03 eV on average and 0.16 at most with the holes twice as far apart, at the same coverage (21 holes, in PBEsol); by 0.03 eV on average and 0.10 at most with a thicker slab (9 holes, in PBEsol); by 0.01 eV on average and 0.08 at most with a finer k-mesh (15 holes, in PBEsol); by 0.03 eV on average and 0.13 at most with a cutoff of 600 eV and exact projectors (9 holes, in r²SCAN). Between our thin slabs of one compound, the distance of the substrate's own lines from each other varies by up to about 0.4 eV (0.7 in SrTiO₃). No shift of a surface species from a free molecule was checked against measurements, and such a one also has the error of the face's vacuum level. The lines are for this coverage, and include the field of the species in the other cells. In three PBEsol tests outside metals, a quarter of the coverage moved a line by 0.14 to 0.37 eV, or 14 to 27% of the species' change to the vacuum level. A line also depends on its structure: bonds 0.02 Å shorter moved one molecule's Hf 4f by 0.22 eV.", "substrate": {"about": "Its own lines are of a hole on one atom near the clean slab's middle, which is only 5 Å under its outermost atoms, moved by their initial-state shifts to the mean of that element's atoms there.", "binding_energy_eV": {"Si 2p3/2": {"r²SCAN": 108.09, "HSE06": 108.1, "PBEsol": 107.83}, "O 1s": {"r²SCAN": 537.34, "HSE06": 537.28, "PBEsol": 537.31}}, "standard_deviation_of_those_atoms'_levels_in_r²SCAN_eV": {"Si": 0.22, "O": 0.18}, "electronic_permittivity_in_the_slab's_middle_in_r²SCAN": 2.3, "change_of_the_vacuum_level_from_the_clean_face's_in_r²SCAN_eV": 0.42}, "lines": [{"line": "O 1s", "atom": "O1", "which_is": "O in O2, bonded to O, and to C of the surface", "atoms_like_it_with_itself": 1, "bond_lengths_ang": {"O": [1.48], "surface C": [1.44]}, "height_over_the_clean_face's_outermost_heavy_atom_ang": -0.6, "doubt": "Its energy was slow to settle, probably as electrons drifted into a level that the hole pulls down. So every functional's value may include some or all of that transfer, and a measured line may be split, or lie higher. ", "binding_energy_eV": {"r²SCAN": 538.68, "HSE06": 538.79, "PBEsol": 538.69}, "shifts": [{"from": "the substrate's own line", "eV": {"r²SCAN": 1.34, "HSE06": 1.51, "PBEsol": 1.39}, "initial-state_part_in_r²SCAN_eV": 1.56, "final-state_part_in_r²SCAN_eV": -0.22}, {"from": "free O3's O bonded to O", "eV": {"r²SCAN": -3.07, "HSE06": -2.97, "PBEsol": -3.08}, "initial-state_part_in_r²SCAN_eV": -1.53, "final-state_part_in_r²SCAN_eV": -1.54}], "in_r²SCAN": {"bader_charge_without_and_with_the_hole_e": [-0.57, -0.31], "species'_gain_of_bader_electrons_with_the_hole": 0.34, "correction_for_the_hole's_images_already_included_eV": 2.26}}, {"line": "O 1s", "atom": "O2", "which_is": "O in O2, bonded to O, and to Si of the surface", "atoms_like_it_with_itself": 1, "bond_lengths_ang": {"O": [1.48], "surface Si": [1.66]}, "height_over_the_clean_face's_outermost_heavy_atom_ang": -0.4, "binding_energy_eV": {"r²SCAN": 538.08, "HSE06": 538.18, "PBEsol": 538.09}, "shifts": [{"from": "the substrate's own line", "eV": {"r²SCAN": 0.75, "HSE06": 0.9, "PBEsol": 0.79}, "initial-state_part_in_r²SCAN_eV": 0.97, "final-state_part_in_r²SCAN_eV": -0.22}, {"from": "free O3's O bonded to O", "eV": {"r²SCAN": -3.67, "HSE06": -3.57, "PBEsol": -3.68}, "initial-state_part_in_r²SCAN_eV": -2.12, "final-state_part_in_r²SCAN_eV": -1.55}], "in_r²SCAN": {"bader_charge_without_and_with_the_hole_e": [-0.84, -0.46], "species'_gain_of_bader_electrons_with_the_hole": 0.24, "correction_for_the_hole's_images_already_included_eV": 2.26}}, {"line": "O 1s", "atom": "O3", "which_is": "O in OH, bonded to H, and to C of the surface", "atoms_like_it_with_itself": 1, "bond_lengths_ang": {"H": [0.97], "surface C": [1.37]}, "hydrogen_bonds": ["donated to O, 2.12 Å from the H"], "height_over_the_clean_face's_outermost_heavy_atom_ang": -1.1, "binding_energy_eV": {"r²SCAN": 538.24, "HSE06": 538.22, "PBEsol": 538.23}, "shifts": [{"from": "the substrate's own line", "eV": {"r²SCAN": 0.91, "HSE06": 0.94, "PBEsol": 0.93}, "initial-state_part_in_r²SCAN_eV": 0.22, "final-state_part_in_r²SCAN_eV": 0.69}, {"from": "free O3's O bonded to O", "eV": {"r²SCAN": -3.5, "HSE06": -3.53, "PBEsol": -3.54}, "initial-state_part_in_r²SCAN_eV": -2.87, "final-state_part_in_r²SCAN_eV": -0.63}], "in_r²SCAN": {"bader_charge_without_and_with_the_hole_e": [-1.21, -0.75], "species'_gain_of_bader_electrons_with_the_hole": 0.21, "correction_for_the_hole's_images_already_included_eV": 2.24}}, {"line": "C 1s", "atom": "C4", "which_is": "surface C bonded to 2 H, and to 2 O of the species", "atoms_like_it_with_itself": 1, "bond_lengths_ang": {"H": [1.09, 1.1], "species O": [1.37, 1.44]}, "height_over_the_clean_face's_outermost_heavy_atom_ang": -0.7, "binding_energy_eV": {"r²SCAN": 292.85, "HSE06": 292.92, "PBEsol": 292.71}, "in_r²SCAN": {"bader_charge_without_and_with_the_hole_e": [1.02, -0.04], "correction_for_the_hole's_images_already_included_eV": 2.26}}, {"line": "Si 2p3/2", "atom": "Si5", "which_is": "surface Si bonded to 3 O, and to O of the species", "atoms_like_it_with_itself": 1, "bond_lengths_ang": {"O": [1.61, 1.63, 1.66], "species O": [1.66]}, "height_over_the_clean_face's_outermost_heavy_atom_ang": -1.5, "binding_energy_eV": {"r²SCAN": 107.94, "HSE06": 107.99, "PBEsol": 107.7}, "shifts": [{"from": "the substrate's own line", "eV": {"r²SCAN": -0.15, "HSE06": -0.11, "PBEsol": -0.13}, "initial-state_part_in_r²SCAN_eV": -0.22, "final-state_part_in_r²SCAN_eV": 0.07}], "in_r²SCAN": {"bader_charge_without_and_with_the_hole_e": [3.2, 3.42], "correction_for_the_hole's_images_already_included_eV": 2.19}}], "agreement_of_the_functionals": {"shifts_whose_sign_they_agree_on": 7, "shifts_whose_sign_they_disagree_on": 0, "their_mean_span": "0.09 eV, or 5% of the shifts' mean size"}, "clean_face's_top_atoms'_binding_energies_in_r²SCAN_eV": ["C bonded to 3 H and Si, 0.7 Å deep: 289.31", "Si bonded to 3 O and C, 1.6 Å deep: 107.43", "O bonded to 2 Si, 1.6 Å deep: 537.11", "Si bonded to 2 O and 2 C, 1.8 Å deep: 106.66", "Si bonded to 4 O, 2.1 Å deep: 108.08"], "structure": {"about": "In Å, with z along the outward normal. The atoms with lines are numbered, and the rest of the species and the slab's nearest atoms follow.", "cell_ang": [[12.048, 0.0, 0.0], [-0.184, 12.041, 0.0], [0.0, 0.0, 22.0]], "atoms": ["O1 0.00 0.00 0.00", "O2 -1.44 0.22 0.23", "O3 1.45 -1.66 -0.44", "C4 0.14 -1.43 -0.10", "Si5 -1.80 1.40 -0.88", "H 1.55 -1.45 -1.38", "H -0.04 -1.87 0.88", "H -0.58 -1.80 -0.84", "O -3.38 1.68 -0.84", "O -0.95 2.72 -0.45", "O -1.37 0.92 -2.40", "O 0.63 -0.70 -3.13", "H -3.34 -1.30 -0.07", "H -2.73 -0.96 -1.68", "Si 0.13 3.28 -1.52", "C -3.64 -1.04 -1.09", "Si -4.55 0.56 -1.21", "Si 0.14 0.88 -3.03", "O 0.93 -3.32 -3.62", "O 0.92 1.97 -2.10", "H -1.98 -3.52 0.71", "Si 0.23 -1.94 -4.15", "H -0.73 -4.54 -0.01", "O -0.74 4.09 -2.62"]}, "run_times": ["the ground state of a slab in VASP, in PBEsol and then r²SCAN and then HSE06, with its answer to a field (116 atoms): 711 s on 16 vCPUs (AMD EPYC).", "a core hole of a slab in VASP, in PBEsol and then r²SCAN and then HSE06, 5 runs (116 atoms): 525 to 749 s each on 16 vCPUs (AMD EPYC)."]}